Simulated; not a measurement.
{"series": "Reduction of Cr(VI) with 3 × fluoride, at a net charge of q, to Cr(III), with a proton for each electron", "what_changes": "the net charge q, by protons", "about": "These values are gathered from the members' own records, and the series may have further members that aren't given here. A pair of members is compared in the methods that have both. The methods disagree on it if two put it in opposite orders, each by more than any stated margin, and it's otherwise too close to tell if one is within that margin. Signs are counted likewise. A percentage is null where the mean size is within the margin. Agreement between methods doesn't show that they're right.", "quantities": [{"quantity": "standard potential against the hydrogen electrode, in V, with 12 outer waters", "methods_and_checks": ["Single points in def2-TZVPD and SMD water, with any CCSD(T) in a local approximation (DLPNO) and near its basis limit, on B3LYP-D4's structures and vibrations of the lowest forms that a learned potential proposed, at 25 °C. Any CCSD(T) has ωB97M-V's outer waters. All methods share their arrangements, which scatter by about 6 kJ/mol a solute, so small differences between members may be chance. Against 76 potentials that were measured, or follow from measured constants, ωB97M-V's values with 12 outer waters were 0.20 V off on average (34% of their mean size), with a mean error of +0.12. The other methods' average misses were: PBE0-D3(BJ) 0.19, r²SCAN-D4 0.31, CCSD(T) 0.08 (on 12). Between like-charged cases that differ only in the ion or the ligand, the 104 changes were off by 35% of their measured mean size, and 96% of the 83 of 0.2 V or more had the right sign. Within one oxidation state, the 46 changes were off by 14% of their measured mean size, and 100% of the 35 of 0.2 V or more had the right sign. The check of ωB97M-V, whose marks were 0.3 V, 50% and 85%, was passed."], "members": [{"member": "q = −1", "note": "[CrO₂F₃]⁻ + H₂O + 3 H⁺ + 3 e⁻ ⇌ [CrF₃(OH)(H₂O)₂]⁻.", "ωB97M-V": 1.99, "PBE0-D3(BJ)": 1.83, "r²SCAN-D4": 1.29}, {"member": "q = −2", "note": "[CrO₂F₃(OH)]²⁻ + 3 H⁺ + 3 e⁻ ⇌ [CrF₃(OH)₂(H₂O)]²⁻.", "ωB97M-V": 2.01, "PBE0-D3(BJ)": 1.87, "r²SCAN-D4": 1.27}], "agreement": {"margin": 0.05, "all methods": {"on_each_member's_sign": {"agree": 2, "disagree": 0}, "on_each_pair's_order": {"agree": 0, "disagree": 0, "too_close_to_tell": 1}}, "PBE0-D3(BJ) against ωB97M-V": {"on_each_member's_sign": {"agree": 2, "disagree": 0}, "on_each_pair's_order": {"agree": 0, "disagree": 0, "too_close_to_tell": 1}, "mean_difference": -0.15, "mean_absolute_difference_as_percent_of_the_mean_size": 7.5, "mean_absolute_difference_in_changes_between_members_as_percent_of_their_mean_size": null}, "r²SCAN-D4 against ωB97M-V": {"on_each_member's_sign": {"agree": 2, "disagree": 0}, "on_each_pair's_order": {"agree": 0, "disagree": 0, "too_close_to_tell": 1}, "mean_difference": -0.72, "mean_absolute_difference_as_percent_of_the_mean_size": 36.0, "mean_absolute_difference_in_changes_between_members_as_percent_of_their_mean_size": null}}}, {"quantity": "standard potential against the hydrogen electrode, in V, with no outer waters", "methods_and_checks": ["Single points in def2-TZVPD and SMD water, with any CCSD(T) in a local approximation (DLPNO) and near its basis limit, on B3LYP-D4's structures and vibrations of the lowest forms that a learned potential proposed, at 25 °C. Each species' form was chosen by ωB97M-V, allowing for outer waters, and so needn't be its lowest without them, or in another method. Against 76 potentials that were measured, or follow from measured constants, ωB97M-V's values with no outer waters were 0.47 V off on average (83% of their mean size), with a mean error of +0.43. The other methods' average misses were: PBE0-D3(BJ) 0.36, r²SCAN-D4 0.27, LC-ωPBE-D3(BJ) 0.44, CCSD(T) 0.29 (on 12). Between like-charged cases that differ only in the ion or the ligand, the 104 changes were off by 29% of their measured mean size, and 99% of the 83 of 0.2 V or more had the right sign. Within one oxidation state, the 46 changes were off by 18% of their measured mean size, and 100% of the 35 of 0.2 V or more had the right sign. The check of ωB97M-V, whose marks were 0.3 V, 50% and 85%, was missed."], "members": [{"member": "q = −1", "note": "[CrO₂F₃]⁻ + H₂O + 3 H⁺ + 3 e⁻ ⇌ [CrF₃(OH)(H₂O)₂]⁻.", "ωB97M-V": 1.69, "PBE0-D3(BJ)": 1.52, "r²SCAN-D4": 0.96, "LC-ωPBE-D3(BJ)": 1.58}, {"member": "q = −2", "note": "[CrO₂F₃(OH)]²⁻ + 3 H⁺ + 3 e⁻ ⇌ [CrF₃(OH)₂(H₂O)]²⁻.", "ωB97M-V": 1.83, "PBE0-D3(BJ)": 1.66, "r²SCAN-D4": 1.06, "LC-ωPBE-D3(BJ)": 1.74}], "agreement": {"margin": 0.05, "all methods": {"on_each_member's_sign": {"agree": 2, "disagree": 0}, "on_each_pair's_order": {"agree": 1, "disagree": 0}}, "PBE0-D3(BJ) against ωB97M-V": {"on_each_member's_sign": {"agree": 2, "disagree": 0}, "on_each_pair's_order": {"agree": 1, "disagree": 0}, "mean_difference": -0.17, "mean_absolute_difference_as_percent_of_the_mean_size": 9.7, "mean_absolute_difference_in_changes_between_members_as_percent_of_their_mean_size": 0.0}, "r²SCAN-D4 against ωB97M-V": {"on_each_member's_sign": {"agree": 2, "disagree": 0}, "on_each_pair's_order": {"agree": 1, "disagree": 0}, "mean_difference": -0.75, "mean_absolute_difference_as_percent_of_the_mean_size": 42.6, "mean_absolute_difference_in_changes_between_members_as_percent_of_their_mean_size": 28.6}, "LC-ωPBE-D3(BJ) against ωB97M-V": {"on_each_member's_sign": {"agree": 2, "disagree": 0}, "on_each_pair's_order": {"agree": 1, "disagree": 0}, "mean_difference": -0.1, "mean_absolute_difference_as_percent_of_the_mean_size": 5.7, "mean_absolute_difference_in_changes_between_members_as_percent_of_their_mean_size": 14.3}}}]}